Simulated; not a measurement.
{"formula": "Ca4RhCu", "space_group": "C2/c", "property": "Bader charges", "method": {"name": "r²SCAN, with Bader's analysis of the density", "program": "our DFT code", "known_error": "In our tests on over 100 crystals, our DFT code's and VASP's mean charges of an element differed by 0.01 e in the median, and by about 0.3 e at most, in perchlorates, where our DFT code's match a calculation with all the electrons."}, "notes": ["Sites are numbered by element in the order of the structure's list, and are given only where an element's atoms differ by 0.05 e or more.", "A Bader charge is not an oxidation state: in a salt it's usually smaller, and in an alloy it also counts how the atoms share the space.", "Our own script averages the atoms' charges, and gives any maximum of the density on a bond between two like atoms of a non-metal or metalloid to those atoms.", "Electrons between the atoms, as in an electride, count as an atom's unless the density has a maximum there."], "structure": {"cell": {"a": 9.282, "b": 13.577, "c": 6.459, "beta": 124.07}, "sites": [["Ca", "8f", 0.1232, 0.1733, 0.0959], ["Ca", "8f", 0.2055, 0.4397, 0.2699], ["Rh", "4e", 0, 0.0011, 0.25], ["Cu", "4e", 0, 0.6376, 0.25]], "relaxed_in": "r²SCAN", "starting_structure": "a calculated one from the Alexandria database"}, "values": {"mean_charges_e": {"Ca": 1.15, "Rh": -2.35, "Cu": -2.25}, "charges_of_unlike_sites_e": {"Ca1": 1.18, "Ca2": 1.12}, "mean_basin_volumes_Å3": {"Ca": 19.1, "Rh": 41.6, "Cu": 50.3}}, "ground_state": {"method": "r²SCAN", "program": "our DFT code", "energy_above_hull_meV_per_atom": 31, "magnetic_order": "none"}, "run_times": {"this_property": ["Our DFT code, r²SCAN single point with Bader charges (12 atoms, 288 k-points): 16 s on 16 vCPUs (AMD EPYC)."]}}